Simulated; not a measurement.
{"formula": "LaRh2Zn2", "space_group": "I4/mmm", "property": "orbital make-up of the electronic states", "method": {"name": "r²SCAN, with Löwdin's projections of the states", "program": "our DFT code", "known_error": "In our tests on 61 crystals, our DFT code and VASP agreed within 0.05 eV on a centre and 1 point on a share nine times in ten, but another choice of orbitals often changes a share by 10 to 60% of itself, and typically moves a centre by 0.1 eV, or by 0.3 for an early metal's d and 0.7 for a metal's p."}, "notes": ["Our DFT code projects the states on free atoms' orbitals, made orthogonal by Löwdin's method, and our own script averages over energy, so counts and shares are approximate.", "A shell's centre is the mean energy of the middle 80% of its filled states, over all its element's atoms, and its marks are the means around their 10% and 90% points. Its count includes its share of the bonds, so a formally empty shell has one too.", "In our tests against measurement (in arXiv:1505.05245 and arXiv:2007.11150), r²SCAN put the d states of Zn and Cd 1.6 to 3.2 eV too high.", "Energies are from the Fermi level, and states are counted down to −12 eV, or −17 for La 5d and Zn 3d. A shell may have gaps between its marks, so its centre is a mean and needn't be a level. Weight in a distant band can pull a mark far out, and the centre too.", "Densities of states are of both spins, and are converged to about 5%, except beside narrow peaks and in dips. Those at the Fermi level are averaged over about 0.1 eV, so beside a steep edge they take in its tail.", "The d shell of La is wide enough to take in part of the neighbours' states, so its weight in the filled states and at the Fermi level can be too high.", "The f shell of La is empty in the free atom, so its count is mixed in from other states, and its weight in the filled states and at the Fermi level depends much on the projection."], "caution": "Some of these results are doubtful; see the notes after them.", "structure": {"cell": {"a": 4.469, "c": 9.228}, "sites": [["La", "2a", 0, 0, 0], ["Rh", "4d", 0, 0.5, 0.25], ["Zn", "4e", 0, 0, 0.3671]], "relaxed_in": "r²SCAN", "starting_structure": "a calculated one from the Alexandria database"}, "values": {"filled_shells": {"La 5d": {"electrons_per_atom": 2.2, "centre_eV": -2.71, "lower_mark_eV": -5.8, "upper_mark_eV": -0.7}, "La 4f": {"electrons_per_atom": 0.2, "centre_eV": -1.86, "lower_mark_eV": -4.1, "upper_mark_eV": -0.5}, "Rh 4d": {"electrons_per_atom": 8.6, "centre_eV": -2.12, "lower_mark_eV": -4.0, "upper_mark_eV": -1.1}, "Zn 3d": {"electrons_per_atom": 10.0, "centre_eV": -7.18, "lower_mark_eV": -7.5, "upper_mark_eV": -6.8}}, "states_at_the_fermi_level_per_eV_per_atom": 0.35, "mean_states_per_eV_per_atom_in_ranges_from_the_fermi_level": {"−1.5 to 0 eV": 0.85, "−0.3 to 0 eV": 0.31, "0 to 0.3 eV": 0.38, "0 to 1.5 eV": 0.58}, "shares_at_the_fermi_level_percent": {"Rh 4d": 29, "La 5d": 20, "La 4f": 4, "Zn 3d": 1, "the rest": 46}, "states_at_the_fermi_level_per_eV_per_atom_of_its_element": {"La 5d": 0.35, "La 4f": 0.068, "Rh 4d": 0.25, "Zn 3d": 0.007}}, "ground_state": {"method": "r²SCAN", "program": "our DFT code", "energy_above_hull_meV_per_atom": 76, "magnetic_order": "none"}, "notes_on_the_results": {"notes": ["Within 1.5 eV of the Fermi level the density of states, per eV and atom and averaged over about 0.1 eV, is highest (1.87) at −1.40 eV. Within 1.5 eV of the Fermi level it is lowest (0.29) at −0.35 eV.", "The rest of the states lies in shells that aren't named, such as most elements' outer s, or in no orbital, as between the atoms. At the Fermi level it is so large that the named shells are a poor description. Most metals' empty p shells aren't projected on, so their neighbours' counts and shares take in part of that weight."]}, "run_times": {"this_property": ["Our DFT code, r²SCAN single point with density of states (5 atoms, 9×9×9 k-mesh, 16×16×16 k-mesh for the density of states): 51 s on 4 vCPUs (Intel Xeon)."]}}